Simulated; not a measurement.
{"defect": "Si in place of Ga", "passivant": "H", "place": "3.5 Å into the GaN from interface 1, the Ga face, (0001), of GaN under Al₂O₃", "stack": "Al₂O₃ on GaN(0001)", "series": ["H beside an impurity on one Ga site of GaN (at Ga110) in a stack of Al₂O₃ on GaN(0001), by the impurity", "H beside Si on the Ga site of GaN in a stack of Al₂O₃ on GaN(0001), by its depth at interface 1, the Ga face, (0001), of GaN under Al₂O₃"], "model": "The clean cell has 285 atoms and is 11.5 × 11.5 Å in the plane. It repeats 13 Å of GaN and 11 Å of amorphous Al₂O₃, with no vacuum. The cell is a periodic stack of 13 Å of GaN(0001), at its own r²SCAN lattice in the plane, and 11 Å of amorphous Al₂O₃, of about 3.2 g/cm³. The channel's two faces have 14 Ga–O, 12 N–Al, 3 N–H and 1 Ga–H bonds. The film has just enough oxygen to close every shell. The learned potentials NEP89 and PET-MAD melted the film and cooled it over about 110 ps, with restraints that kept the faces' chosen bonds, the layers and a small dipole, and hindered its crystallising. It was chosen from several such quenches for a clean gap and a weak field in the channel, in r²SCAN. r²SCAN made and undid 24 defects in it, to let it settle, and relaxed its atoms and its period. A real interface has many local structures, and this is only one model. The disorder of so small a cell leaves a built-in field of about 0.9 V/nm in the film, in HSE06, which shifts its levels with depth. The Al₂O₃ has partly ordered, following the crystal, with its O in five planes, so it is no true glass, though its band edges are taken as the glass's.", "method": "Plane-wave PAW DFT in our DFT code, with waves that fade out about a cutoff of 510 eV and end at 561, the one k-point (¼, ¼, ¼) and 0.01 eV of Gaussian smearing. The meta-GGA r²SCAN and the screened hybrid HSE06 each relaxed all the atoms, at a fixed lattice. The learned potential PET-MAD, which knows no charge, relaxed 52 starts of the bare defect and 84 with the passivant, and proposed their forms. Rough neutral single points, and then the relaxed states' orbitals, suggested which charges could be stable with the Fermi level between about -0.3 and 3.5 eV on HSE06's scale below. No charge past ±4 was tried, nor past ±2 in a cell that differs from the clean one only by an O atom or an added H. r²SCAN relaxed the likeliest forms, and any that were built by rule, with the charge +3, +2, +1 or 0 when bare and +2, +1 or 0 with the passivant. In each charge that the bare defect or the passivated one held, it also relaxed any new form among the lowest two that another learned potential found from those forms and 32 or more distortions. For the bare and the passivated defect that search had two rounds, whose starts and forms are counted together, repeats included. The second had more and other distortions, and handed up to twice as many forms to r²SCAN. HSE06 relaxed the lowest of them, and further starts. Each charge's lowest state was then solved again with a free spin and a search for lower electronic states. A charge counts only if it stays at the defect, and its periodic images are removed by this study's own solution of Komsa and Pasquarello's model for layered dielectrics. The single points are only of the charges that HSE06 holds. So small a cell can't show a shallow level. A layer's band edges are calculated apart, in the same functional on a k-mesh, and lined up by the potential at its inner atoms. They are the bulk material's, and lack a thin layer's confinement, though a monolayer's are those of the lone sheet. A crystal's have r²SCAN's shift from spin–orbit coupling, which nothing else has, and a glass's lie in the tails of its bands. No energy has vibrations or temperature.", "known_errors": "Against 10 measured activation energies of H₂'s reaction with dangling bonds and of the H's loss, with zero-point terms, HSE06 was 0.35 eV off on average (16% of their size). That missed our marks, but beat predicting no change between like cases. The others' mean misses were: HISS 0.36 eV (17%), r²SCAN 0.39 eV (18%). At the Si and Ge of a channel, its barriers counted from H₂ in the gas were on average 0.33 eV too low (21%), and its energies to free an H atom 0.48 eV too high (18%). Some of the measured barriers count from H₂ dissolved in the oxide, which could move that first error by 0.1 eV (6%) either way. Those are all in Si, SiGe, SiC or SiO₂, and no other material's, passivant's or step's energy was checked. r²SCAN's anharmonic X–H stretches were on average 2.6% from 12 measured ones, some of them on free surfaces. That failed our check, as it did no better between like cases than predicting no change. Against 10 measured levels of dangling bonds at Si and SiC under SiO₂, HSE06 was 0.58 eV off on average (28% of the gap). That failed our check, as it did no better between like cases than predicting no change. On Si its +1/0 levels were on average 0.31 eV too low (28%), and its 0/−1 levels 0.13 eV too high (12%). On SiC those of a C adatom over a second-layer C, which may not be the measured centre, were 2.01 eV too high (62%). On the hollow site, which was tried afterwards, its +1/0 level was 0.43 eV too low (13%), and its 0/−1 level 0.92 eV too high (28%). Against 46 measured levels of main-group defects in bulk crystals, placed in the middle of such stacks' channels, HSE06 gave a value for 43, and was 0.13 eV off on average (7% of the gap). That missed our marks, but beat predicting no change between like cases. Against 24 measured levels of transition metals placed likewise, HSE06 was 0.18 eV off on average (13% of the gap). That passed our check. Against 9 measured levels in insulators, which are less surely assigned, HSE06 gave a value for 7, and was 0.54 eV off on average (8% of the insulator's calculated gap), mostly too low. That missed our marks, but beat predicting no change between like cases. Against 36 measured valence offsets at insulators, HSE06 was 0.73 eV off on average (36% of their size), mostly too low. That missed our marks, but beat predicting no change between like cases. HSE06's isotropic hyperfine couplings were a median of 22% from 9 measured ones. That missed our marks, but beat predicting no change between like cases. This stack's HSE06 barrier for holes from GaN into amorphous Al₂O₃, at its (0001) face, is 0.65 eV (60%) under the median of 5 laboratories' measurements, which span 1.4 eV. This stack's HSE06 barrier for holes from GaN into amorphous Al₂O₃, at its (000-1) face, is 0.56 eV (28%) under one laboratory's measurement. This stack's HSE06 barrier for electrons from GaN into amorphous Al₂O₃, at its (0001) face, is 0.40 eV (18%) under one laboratory's measurement. A 4×4 k-mesh moved r²SCAN's formation energies of seven defects by up to 0.03 eV (about 1%) in a stack on Si that is 12 Å wide, and a Si vacancy's by 0.18 eV (about 5%) in one of 11 Å. The search for forms had one round unless the method says two, and it can miss a lower one, above all in a glass. After one round, a harder search put some charge over 0.1 eV lower in r²SCAN in 18 of 70 random defects, by 0.55 eV on average (19% of those formation energies) and up to 1.3. After two, a third round did so in 8 of 50 others, by 0.47 eV on average (23% of those formation energies) and up to 1.0. A state with fewer than two unpaired electrons had our DFT code's light search for lower electronic states, and its standard one lowered none of 180 such states. In 139 defects, VASP's r²SCAN levels on the same structures differed by 0.02 eV on average (0.8% of the first layer's HSE06 gap). In 73 cases drawn at random, a wider search from another seed found a passivated form over 0.1 eV lower in r²SCAN for 21, by up to 3.44 eV (74% of its binding energy). In 69 cases, VASP's r²SCAN binding energy on the same structures differed by 0.03 eV on average (0.5%).", "notes": ["In HSE06's charge +2 and +1 the passivant isn't bonded to Si286, as it is in the rest. A level between the two sorts moves the passivant, which may have a barrier.", "The lone interstitial: In HSE06's charge +1 it brings the new bonds N14–Ga59 and N74–H286. In HSE06's charge −1 it brings the new bonds Ga46–H286, Ga48–H286 and Ga58–H286.", "Bare: None of the other charges that were tried gave HSE06 a deep level in that range. This cell can't show a shallow level.", "With the passivant: In charge +2 it lies 2.3 Å into the GaN from interface 1, the Ga face, (0001), of GaN under Al₂O₃.", "With the passivant: At a level outside the gap of GaN, one of the two charges would in time give its carrier to those bands. It stays at the defect here, since this thin cell's gap is wider or its own atoms hold it."], "conventions": "Edges, levels and orbitals count from each functional's own valence edge of GaN, where that layer comes nearest to the bare defect, though a lone interstitial inside that layer counts from the edge at its own place. A built-in field makes that edge vary with depth, which moves any energy that changes the charge. A binding energy is what it takes to remove the passivant, and a reaction energy is negative where passivation gives energy off. An energy at an edge or at mid-gap has the Fermi level there in GaN, and each defect in its lowest held charge. Atoms keep their numbers in the clean stack, added ones follow those, and z runs across the layers. Each near atom is at its periodic image nearest the defect, so a bond may cross the cell's edge. An IAO charge is an atom's charge in our DFT code's intrinsic atomic orbitals.", "band_edges_eV": {"HSE06": {"GaN": {"valence": 0.0, "conduction": 3.21}, "amorphous Al₂O₃": {"valence": -0.39, "conduction": 5.04}}, "HISS": {"GaN": {"valence": 0.0, "conduction": 4.06}, "amorphous Al₂O₃": {"valence": -0.64, "conduction": 5.87}}, "TASK": {"GaN": {"valence": 0.0, "conduction": 3.11}, "amorphous Al₂O₃": {"valence": -0.24, "conduction": 5.88}}, "r²SCAN": {"GaN": {"valence": 0.0, "conduction": 2.36}, "amorphous Al₂O₃": {"valence": -0.13, "conduction": 4.24}}, "G₀W₀ from HSE06, in the bulk crystal, on HSE06's scale, with no like correction to the defect's levels": {"known_error": "G₀W₀'s edges aren't shown to be better than the hybrids'. It has no vertex terms or vibrations, its gap of Si is 1.41 eV, or 26% over the 1.12 measured at room temperature, and a start from r²SCAN made seven crystals' gaps 6 to 15% narrower.", "GaN": {"valence": -0.8, "conduction": 3.11}}}, "binding_energy_eV": {"against a free H atom": {"with both in charge +1": {"HSE06": -0.58, "HISS": -0.65, "r²SCAN": -0.45}, "at the valence edge": {"HSE06": 3.25, "HISS": 3.67, "r²SCAN": 2.7}, "at mid-gap": {"HSE06": 1.64, "HISS": 1.64, "r²SCAN": 1.52}, "at the conduction edge": {"HSE06": 1.24, "HISS": 1.58, "r²SCAN": 1.06}}, "against interstitial H, as found at one place 5.1 Å into the GaN": {"at the valence edge, where HSE06 gives that the charge +1": {"HSE06": 0.19, "r²SCAN": 0.18}, "at mid-gap, where HSE06 gives that the charge +1": {"HSE06": 0.19, "r²SCAN": 0.18}, "at the conduction edge, where HSE06 gives that the charge −1": {"HSE06": 0.71, "r²SCAN": 0.67}}}, "reaction_energy_at_mid-gap_eV": {"exchanging atoms with H₂ molecules": {"HSE06": 0.62, "HISS": 0.62, "r²SCAN": 0.82}}, "effect on the gap of GaN": {"bare, it has the charge +1 across the gap, as a fixed charge or an ionised donor; with the passivant, it has a deep level in the gap": ["HSE06", "HISS", "TASK", "r²SCAN"]}, "lowest_held_charges_as_the_Fermi_level_rises_through_that_gap": {"bare": {"HSE06": ["+1"], "HISS": ["+1"], "TASK": ["+1"], "r²SCAN": ["+1"]}, "passivated": {"HSE06": ["+2", "0"], "HISS": ["+2", "0"], "TASK": ["+2", "0"], "r²SCAN": ["+2", "0"]}}, "charge_transition_levels_eV": {"bare": "No deep level was found.", "passivated": {"+2/+1, which are never the lowest together in HSE06": {"HSE06": 3.83, "HISS": 4.32, "TASK": 3.6, "r²SCAN": 3.15}, "+2/0": {"HSE06": 2.61, "HISS": 3.07, "TASK": 2.15, "r²SCAN": 2.0}, "+1/0, which are never the lowest together in HSE06": {"HSE06": 1.39, "HISS": 1.82, "TASK": 0.69, "r²SCAN": 0.86}}}, "agreement_of_the_functionals": {"spread_of_the_binding_energy_at_mid-gap": "0.12 eV, or 7% of HSE06's binding energy", "all_give_the_reaction_with_the_elements_one_sign": true}, "bare_at_mid-gap_in_HSE06": [{"charge": "+1", "net_spin_moment_mu_B": 0, "atoms": [{"atom": "Si286", "bonds_angstrom": {"N94": 1.78, "N98": 1.784, "N91": 1.785, "N125": 1.795}, "bond_angles_degrees": [107.5, 108.4, 109.6, 109.9, 110.5, 110.9], "iao_charge": 1.44}], "new_bonds_angstrom": {"N91–Si286": 1.79, "N94–Si286": 1.78, "N98–Si286": 1.78, "N125–Si286": 1.79}, "largest_move_of_a_host_atom_angstrom": {"within 5 Å": 0.19, "beyond": 0.1}, "included_correction_for_periodic_images_eV": 0.11}], "passivated_in_HSE06": [{"charge": "+2", "net_spin_moment_mu_B": 0, "atoms": [{"atom": "Si286", "bonds_angstrom": {"N94": 1.775, "N98": 1.779, "N91": 1.787, "N125": 1.798}, "bond_angles_degrees": [107.3, 107.8, 109.5, 109.8, 110.6, 112.0], "iao_charge": 1.44}, {"atom": "H287", "bonds_angstrom": {"N135": 1.007}, "iao_charge": 0.27}, {"atom": "N135", "bonds_angstrom": {"H287": 1.007, "Ga150": 1.918, "Ga136": 1.931, "Ga120": 1.944}, "bond_angles_degrees": [100.4, 101.5, 110.5, 111.0, 112.7, 118.7], "iao_charge": -0.81, "iao_charge_in_the_clean_stack": -0.86}, {"atom": "Ga144", "bonds_angstrom": {"H159": 1.537, "N126": 1.906, "N130": 1.918, "O160": 2.157}, "bond_angles_degrees": [81.4, 100.9, 112.7, 117.0, 118.8, 120.3], "iao_charge": 0.71, "iao_charge_in_the_clean_stack": 0.66}], "new_bonds_angstrom": {"N91–Si286": 1.79, "N94–Si286": 1.77, "N98–Si286": 1.78, "N125–Si286": 1.8, "N135–H287": 1.01, "Ga144–O160": 2.16, "Al178–O217": 2.28}, "broken_bonds_angstrom": {"N135–Ga144": 3.04}, "largest_move_of_a_host_atom_angstrom": {"within 5 Å": 0.81, "beyond": 0.21}, "included_correction_for_periodic_images_eV": 0.38, "near_atoms_angstrom": {"Si286": [-0.2, -0.93, -0.4], "N91": [-1.4, 0.25, -0.99], "N125": [-0.16, -1.01, 1.4], "N98": [1.39, -0.43, -1.01], "Ga106": [-1.09, 2.12, -0.36], "Ga107": [1.94, 1.4, -0.42], "Ga136": [-1.4, 0.24, 2.29], "Ga143": [1.56, -0.4, 2.19], "N122": [1.87, 1.39, 1.52], "N94": [-0.61, -2.55, -1.0], "N121": [-1.14, 2.08, 1.62], "N92": [0.64, 2.67, -1.05], "Ga120": [-3.26, -0.17, -0.45], "Ga114": [2.86, -1.65, -0.44], "Ga76": [-1.51, 0.36, -3.01], "Ga83": [1.53, -0.39, -3.03], "N135": [-3.07, -0.3, 1.48], "Ga137": [0.62, 2.7, 2.19], "Ga109": [0.69, -3.93, -0.4], "H287": [-3.72, 0.32, 1.94], "Ga150": [-3.69, -2.0, 2.12], "N126": [4.95, 0.81, 1.59], "N130": [-4.22, 2.99, 1.49], "H159": [-4.35, 0.83, 3.57], "Ga144": [-5.13, 1.67, 2.54], "O160": [-5.59, 3.42, 3.73]}}, {"charge": "+1", "net_spin_moment_mu_B": 1, "atoms": [{"atom": "Si286", "bonds_angstrom": {"N91": 1.759, "N125": 1.77, "N94": 1.776, "N98": 1.783}, "bond_angles_degrees": [100.7, 108.4, 108.5, 110.9, 112.8, 115.2], "iao_charge": 1.45}, {"atom": "H287", "bonds_angstrom": {"N91": 1.063, "Ga76": 1.806}, "bond_angles_degrees": [174.0], "iao_charge": 0.2}, {"atom": "Ga76", "bonds_angstrom": {"H287": 1.806, "N75": 1.924, "N61": 1.928, "N65": 1.949}, "bond_angles_degrees": [93.5, 104.7, 106.4, 114.5, 115.2, 118.3], "iao_charge": 0.6, "iao_charge_in_the_clean_stack": 0.86}, {"atom": "N91", "bonds_angstrom": {"H287": 1.063, "Si286": 1.759, "Ga106": 1.986, "Ga120": 1.994}, "bond_angles_degrees": [94.2, 96.7, 102.5, 109.7, 121.8, 122.7], "iao_charge": -0.87, "iao_charge_in_the_clean_stack": -0.85}], "new_bonds_angstrom": {"Ga76–H287": 1.81, "N91–Si286": 1.76, "N91–H287": 1.06, "N94–Si286": 1.78, "N98–Si286": 1.78, "N125–Si286": 1.77}, "broken_bonds_angstrom": {"Ga76–N91": 2.87}, "largest_move_of_a_host_atom_angstrom": {"within 5 Å": 0.55, "beyond": 0.09}, "hirshfeld_spins": {"Ga76": 0.3, "N91": 0.16, "H287": 0.09, "N61": 0.07}, "hyperfine_couplings_MHz": [{"atom": "Ga76", "isotope": "Ga-69", "isotropic": 1681.9, "principal_values": [1576.8, 1577.0, 1891.9]}, {"atom": "N91", "isotope": "N-14", "isotropic": 79.6, "principal_values": [70.5, 70.5, 97.7]}, {"atom": "H287", "isotope": "H-1", "isotropic": -35.6, "principal_values": [-75.3, -74.6, 43.1]}, {"atom": "N61", "isotope": "N-14", "isotropic": 38.0, "principal_values": [34.3, 34.5, 45.3]}], "localised_orbitals": [{"eV": 2.34, "spin": "up", "filling": 1.0, "share_on_the_near_atoms": 0.82, "largest_shares": {"H287": 0.23, "Ga76": 0.19, "N91": 0.13, "N61": 0.08}}], "included_correction_for_periodic_images_eV": 0.11}, {"charge": "0", "net_spin_moment_mu_B": 0, "atoms": [{"atom": "Si286", "bonds_angstrom": {"H287": 1.584, "N98": 1.825, "N91": 1.829, "N125": 1.849, "N94": 1.928}, "iao_charge": 1.33}, {"atom": "H287", "bonds_angstrom": {"Si286": 1.584, "Ga106": 1.931}, "bond_angles_degrees": [111.1], "iao_charge": -0.26}], "new_bonds_angstrom": {"N91–Si286": 1.83, "N94–Si286": 1.93, "N98–Si286": 1.83, "Ga106–H287": 1.93, "N125–Si286": 1.85, "Si286–H287": 1.58}, "largest_move_of_a_host_atom_angstrom": {"within 5 Å": 0.25, "beyond": 0.05}, "localised_orbitals": [{"eV": 0.46, "spin": "both", "filling": 1.0, "share_on_the_near_atoms": 0.78, "largest_shares": {"H287": 0.32, "N91": 0.1, "N98": 0.09, "N125": 0.07}}], "included_correction_for_periodic_images_eV": 0.0}], "hydrogen's_vibrations_in_r²SCAN": {"charge": "+2", "stretches_with_only_that_bond's_atoms_moving_per_cm": [{"bond": "N135–H287", "length_angstrom": 1.009, "with_H": {"harmonic": 3545, "anharmonic_fundamental": 3397}, "with_D": {"harmonic": 2590, "anharmonic_fundamental": 2510}}], "harmonic_modes_of_its_H_with_all_other_atoms_held_per_cm": [704, 808, 3442], "their_zero_point_energy_eV": {"H": 0.307, "D": 0.217}}, "higher_forms_with_the_passivant": {"charge +2": {"r²SCAN": [{"eV_higher": 0.56, "net_spin_moment_mu_B": 0, "new_bonds_angstrom": {"N91–Si286": 1.78, "N94–Si286": 1.76, "N98–Si286": 1.76, "N125–Si286": 1.83, "N125–H287": 1.01}, "broken_bonds_angstrom": {"N125–Ga136": 2.86}}, {"eV_higher": 0.59, "net_spin_moment_mu_B": 0, "new_bonds_angstrom": {"Ga77–H287": 1.93, "N91–Si286": 1.79, "N92–H287": 1.01, "N94–Si286": 1.78, "N98–Si286": 1.79, "N125–Si286": 1.79}, "broken_bonds_angstrom": {"Ga77–N92": 2.89}}, {"eV_higher": 0.65, "net_spin_moment_mu_B": 0, "new_bonds_angstrom": {"N91–Si286": 1.78, "N94–Si286": 1.77, "N98–Si286": 1.8, "N98–H287": 1.01, "N125–Si286": 1.76}, "broken_bonds_angstrom": {"Ga83–N98": 2.95}}, {"eV_higher": 0.79, "net_spin_moment_mu_B": 0, "new_bonds_angstrom": {"N91–Si286": 1.79, "N92–H287": 1.03, "N94–Si286": 1.77, "N98–Si286": 1.79, "N125–Si286": 1.79}}, {"eV_higher": 0.9, "net_spin_moment_mu_B": 0, "new_bonds_angstrom": {"N91–Si286": 1.77, "N94–Si286": 1.75, "N98–Si286": 1.8, "N98–H287": 1.02, "Ga107–H287": 1.92, "N125–Si286": 1.78}, "broken_bonds_angstrom": {"N98–Ga107": 2.76}}, {"eV_higher": 0.94, "net_spin_moment_mu_B": 0, "new_bonds_angstrom": {"N61–H287": 1.03, "N91–Si286": 1.79, "N94–Si286": 1.78, "N98–Si286": 1.79, "N125–Si286": 1.79}}, {"eV_higher": 1.16, "net_spin_moment_mu_B": 0, "new_bonds_angstrom": {"N65–H287": 1.03, "Ga83–H287": 1.9, "N91–Si286": 1.8, "N94–Si286": 1.79, "N98–Si286": 1.81, "N125–Si286": 1.77}}]}, "charge +1": {"HSE06": [{"eV_higher": 0.16, "net_spin_moment_mu_B": 1, "new_bonds_angstrom": {"N91–Si286": 1.79, "N94–Si286": 1.79, "N98–Si286": 1.79, "N125–Si286": 1.81}}], "r²SCAN": [{"eV_higher": 0.15, "net_spin_moment_mu_B": 1, "new_bonds_angstrom": {"N91–Si286": 1.8, "N94–Si286": 1.8, "N98–Si286": 1.8, "N125–Si286": 1.81}}]}, "charge 0": {"HSE06": [{"eV_higher": 0.18, "net_spin_moment_mu_B": 0, "new_bonds_angstrom": {"Ga76–H287": 1.74, "Ga88–H287": 1.92, "N91–Si286": 1.75, "N94–Si286": 1.78, "N98–Si286": 1.79, "N125–Si286": 1.8}}], "r²SCAN": [{"eV_higher": 0.18, "net_spin_moment_mu_B": 0, "new_bonds_angstrom": {"Ga76–H287": 1.73, "Ga88–H287": 1.9, "N91–Si286": 1.75, "N94–Si286": 1.78, "N98–Si286": 1.79, "N125–Si286": 1.8}}, {"eV_higher": 0.25, "net_spin_moment_mu_B": 0, "new_bonds_angstrom": {"Ga80–H287": 1.93, "Ga83–H287": 1.71, "N91–Si286": 1.79, "N94–Si286": 1.78, "N98–Si286": 1.74, "N125–Si286": 1.8}}, {"eV_higher": 0.39, "net_spin_moment_mu_B": 0, "new_bonds_angstrom": {"Ga76–H287": 1.79, "Ga77–H287": 1.82, "Ga83–H287": 1.82, "N91–Si286": 1.78, "N94–Si286": 1.79, "N98–Si286": 1.78, "N125–Si286": 1.8}}]}}, "run_times": ["r²SCAN relaxation in our DFT code, 30 runs (285 to 286 atoms): 75 to 786 s each on 16 vCPUs (AMD EPYC, AMD EPYC 9755, AMD EPYC 9R45, Intel Xeon, Intel Xeon 6975P-C).", "search of the defect's forms with the learned potential PET-MAD, 6 runs (285 to 286 atoms): 239 to 578 s each on 16 vCPUs (AMD EPYC).", "r²SCAN single point with a search for lower states in our DFT code, 4 runs (285 to 286 atoms): 141 to 457 s each on 16 vCPUs (AMD EPYC, AMD EPYC 9755, Intel Xeon).", "r²SCAN rough single points on the proposed forms in our DFT code, 17 runs (285 to 286 atoms): 106 to 612 s each on 16 vCPUs (AMD EPYC, AMD EPYC 9755, Intel Xeon, Intel Xeon 6975P-C).", "r²SCAN relaxation in our DFT code, 34 runs (285 to 286 atoms): 12 to 32 s each on one H100.", "relaxations with a learned potential, and not DFT, 15 runs (285 to 286 atoms): 5 to 17 s each on one shared H100.", "r²SCAN single point with a search for lower states in our DFT code, 5 runs (285 to 286 atoms): 12 to 24 s each on one H100.", "HSE06 relaxation in our DFT code, 4 runs (285 to 286 atoms): 310 to 690 s each on 16 vCPUs (AMD EPYC, Intel Xeon).", "HSE06 single point with a search for lower states in our DFT code, 4 runs (285 to 286 atoms): 611 to 1,440 s each on 32 vCPUs (AMD EPYC, Intel Xeon).", "HSE06 relaxation in our DFT code, 9 runs (285 to 286 atoms): 17 to 36 s each on one H100.", "HSE06 single point with a search for lower states in our DFT code, 4 runs (285 to 286 atoms): 46 to 70 s each on one H100.", "HISS single point with a search for lower states in our DFT code, 4 runs (285 to 286 atoms): 57 to 85 s each on one H100.", "HISS single point with a search for lower states in our DFT code (285 atoms): 607 s on 32 vCPUs (AMD EPYC).", "TASK single point with a search for lower states in our DFT code, 4 runs (285 to 286 atoms): 13 to 25 s each on one H100.", "TASK single point with a search for lower states in our DFT code (285 atoms): 132 s on 16 vCPUs (AMD EPYC).", "r²SCAN displacements of hydrogen in our DFT code (286 atoms): 602 s on 16 vCPUs (AMD EPYC).", "HSE06 relaxation in our DFT code (286 atoms): 382 s on 32 vCPUs (AMD EPYC)."]}